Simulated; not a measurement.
{"formula": "SiSe2", "space_group": "P2_1/c", "property": "doping limits", "method": {"name": "r²SCAN+rVV10 supercells of the charged native defects, at one k-point, corrected for their size, and set against HSE06's band edges", "program": "VASP 6.6.1, with our DFT code for the band edges and the permittivity, and pydefect 0.10.1 for the correction", "known_error": "Where two crystals' limits differed by 0.75 eV or more, the one with the lower value had reached the higher measured carrier density in 26 of 26 p-type pairs, mostly against three oxides, and 36 of 47 n-type ones, and in wide gaps the limits can be too hopeful by 0.7 eV or more."}, "notes": ["A limit is the Fermi level at which the first of these native defects costs nothing, and says nothing of whether a dopant dissolves or is shallow.", "The remaining notes are on the crystal's structure and ground state.", "The gap in r²SCAN+rVV10 is typically 20 to 30% too narrow, by our tests."], "caution": "Some of these results are doubtful; see the notes after them.", "values": {"host_band_gap_eV": 3.24, "p_type_limit_above_valence_band_eV": -0.52, "n_type_limit_below_conduction_band_eV": -0.23, "growth_for_these_limits": "the best for each doping", "are_only_lower_bounds": true}, "structure": {"cell": {"a": 6.302, "b": 16.984, "c": 6.173, "beta": 100.23}, "sites": [["Si", "4e", 0.1231, 0.0644, 0.1221], ["Si", "4e", 0.3649, 0.1951, 0.3578], ["Se", "4e", 0.0084, 0.0488, 0.7524], ["Se", "4e", -0.0024, 0.6809, 0.2584], ["Se", "4e", 0.4929, 0.1918, 0.7288], ["Se", "4e", 0.4856, 0.0778, 0.2434]], "relaxed_in": "r²SCAN+rVV10", "starting_structure": "a calculated one from the Materials Cloud three-dimensional crystals database, as copied in the data set Massive Atomic Diversity"}, "ground_state": {"method": "r²SCAN+rVV10", "program": "our DFT code", "energy_above_hull_meV_per_atom": 0, "magnetic_order": "none"}, "notes_on_the_results": {"notes": ["The limits are from vacancies of Si and Se; interstitial Si and Se; the antisites Se on Si and Si on Se. Of the sites of Se, only three were calculated. Net charges are in brackets, with any spin. With its electrons paired, each is taken at its usual charges. Unpaired electrons are tried where one of those states has a level for them. A listed state needn't be the defect's stable one anywhere in the gap, and at a high charge may include carriers that the host traps beside it. The supercell has 72 atoms, and its images lie 9.6 Å apart. There, at one mean-value k-point, away from Γ, VASP relaxed 31 defect structures with PBEsol, and then, with r²SCAN+rVV10, each defect's best at each charge that it held. A relaxation stops, often at its first step in the second functional, once it is predicted to gain under 4 meV more in the first or 8 meV in the second, and that gain is counted. One that runs out of steps may have up to 50 meV left. The size correction (after Kumagai and Oba) uses a static permittivity of 5.0 to 7.2 by axis.", "Aligned by the mean electrostatic potential, HSE06's valence-band top lies 0.34 eV below r²SCAN+rVV10's, and its conduction-band bottom 0.26 eV above r²SCAN+rVV10's, whose gap is 2.64 eV with the supercell's settings. The chemical potentials are bounded by the crystal's competing phases, calculated in our DFT code with r²SCAN+rVV10 at 0 K. Any lower form of its own formula is ignored.", "p-type limit: −0.52 eV, counted from the valence-band top into the gap, and so inside the band. Only with the Fermi level there would Se on Si (2+) and interstitial Si (3+, spin 1/2) cost nothing. This is in the growth that favours p-type doping most, with chemical potentials, counted from the elements at 0 K, of −1.05 eV for Si and −0.23 eV for Se.", "In that growth, with the Fermi level at the valence-band top, the formation energies, in the order in which the donors would pin it, are 1.05 eV for Se on Si (2+), 1.57 eV for interstitial Si (3+, spin 1/2), 2.31 eV for interstitial Si (4+), 1.21 eV for interstitial Si (2+), 1.35 eV for the Se vacancy (2+), 1.60 eV for Se on Si (+, spin 1/2), 2.57 eV for the Se vacancy (+, spin 1/2) and 2.93 eV for interstitial Si (+, spin 1/2). Where a defect costs more at a greater charge, by these energies it never takes that charge with the Fermi level in the gap. Se on Si (2+) has 3 Se at 2.37 to 2.77 Å, where Si had 4 Se at 2.29 Å (of which 1 Se is now 3.14 Å away), and lies 0.8 Å off the site, and one Se atom has moved 1.3 Å away from the defect's site.", "n-type limit: −0.23 eV, counted from the conduction-band bottom into the gap, and so inside the band. Only with the Fermi level there would the Se vacancy (2−) and the Si vacancy (3−, spin 1/2) cost nothing. In a gap this wide, the error in that edge leaves it open whether n-type doping is hindered. This is in the growth that favours n-type doping most, with chemical potentials, counted from the elements at 0 K, of −0.05 eV for Si and −0.73 eV for Se.", "In that growth, with the Fermi level at the conduction-band bottom, the formation energies, in the order in which the acceptors would pin it, are 0.46 eV for the Se vacancy (2−), 0.70 eV for the Si vacancy (3−, spin 1/2), 1.07 eV for the Si vacancy (4−), 0.54 eV for Si on Se (2−), 1.03 eV for interstitial Se (2−), 0.70 eV for the Se vacancy (−, spin 1/2), 1.11 eV for Si on Se (−, spin 1/2) and 1.75 eV for interstitial Se (−, spin 1/2). Where a defect costs more at a greater charge, by these energies it never takes that charge with the Fermi level in the gap. Around the Se vacancy (2−), its 2 nearest Si (at first 2.29 Å away) move by up to 0.7 Å inwards.", "HSE06 often falls short in a gap this wide. DD-RSH-CAM, a hybrid whose exact exchange follows the crystal's screening in r²SCAN, puts the band edges 3.9 eV apart, by our DFT code and without spin–orbit coupling. With its edges in place of HSE06's, the same defects would give a p-type limit of −0.20 eV and an n-type limit of 0.07 eV. In our tests on four oxides and nitrides, published n-type limits lay within about 0.2 eV of DD-RSH-CAM's, and three p-type ones between the two hybrids'.", "A separate study of interstitial Se found a state at a charge of +2 that isn't counted here. In the same growth it would put the p-type limit at −0.36 eV, so the one that is given may be too hopeful."]}, "run_times": {"this_property": ["Our DFT code, r²SCAN single point, 2 runs (24 atoms): 21 s (16 k-points) and 58 s (64 k-points) on 4 vCPUs (Intel Xeon 6975P-C).", "Our DFT code, r²SCAN single point with band energies, 4 runs (24 atoms): from 17 s (30 k-points, bands at 4 k-points) to 80 s (16 k-points, bands at 30 k-points) on 4 vCPUs, summing to 3.1 min.", "Our DFT code, HSE06 single point with band energies (24 atoms, 16 k-points, bands at 2 k-points): 3.0 min on 32 vCPUs (AMD EPYC).", "Our DFT code, r²SCAN DFPT Γ-point phonons, permittivity and Born charges with their ground state (24 atoms, 30 k-points, further k-points of its own for the field's response): 8 s on one H100 GPU.", "pydefect, finite-size charge corrections, 47 runs: 2 to 4 s each on 4 vCPUs, summing to 1.9 min.", "Our DFT code, r²SCAN DFPT permittivity and Born charges with their ground state (24 atoms, 30 k-points, further k-points of its own for the field's response): 68 s on 16 vCPUs (AMD EPYC).", "Our DFT code, RPA@r²SCAN dielectric matrix at one q-point with its ground state (24 atoms, 2 k-points, 2,713 empty bands, 100 eV screening cutoff): 3.1 min on 16 vCPUs (AMD EPYC).", "Our DFT code, DD-RSH-CAM single point (24 atoms, 16 k-points): 2.4 min on 32 vCPUs (AMD EPYC).", "Our DFT code, DD-RSH-CAM's screened stand-in single point with band energies (24 atoms, 16 k-points, bands at 2 k-points): 4.0 min on 32 vCPUs (AMD EPYC).", "Its runs, timed or not, include those on the perfect crystal, and any on an element, but not those behind its hull of competing phases."]}}